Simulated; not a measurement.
{"formula": "Y3PdGa3Si2", "space_group": "P-62m", "property": "plasma frequency and Fermi velocity", "method": {"name": "r²SCAN", "program": "The DFT code and BoltzTraP2 26.3.1", "known_error": "In our tests on 28 metals, its plasma frequencies missed the measured ones by 13% in the median and were mostly too high, most of all in the magnets Fe and FeSn, at 1.7 and 2.6 times the measured."}, "notes": ["BoltzTraP2 interpolated the bands from 126 irreducible k-points. The sums over the Fermi surface are at 300 K, without spin–orbit coupling. The plasma frequency is Drude's, unscreened. All electrons are taken to have one mean free path λ, which isn't calculated. Correlations that make electrons heavier are left out."], "structure": {"cell": {"a": 6.889, "c": 4.225}, "sites": [["Y", "3f", 0.415, 0, 0], ["Pd", "1a", 0, 0, 0], ["Ga", "3g", 0.7589, 0, 0.5], ["Si", "2d", "1/3", "2/3", 0.5]], "relaxed_in": "r²SCAN", "starting_structure": "a calculated one from the Alexandria database"}, "values": {"plasma_frequency_eV": 3.39, "rms_fermi_velocity_1e5_m_per_s": 4.85, "resistivity_times_mean_free_path_1e-16_ohm_m2": 22.2, "lowest_plasma_frequency_eV": 3.05, "highest_plasma_frequency_eV": 3.55, "resistivity_times_mean_free_path_along_best_axis_1e-16_ohm_m2": 21.0, "resistivity_times_mean_free_path_along_worst_axis_1e-16_ohm_m2": 24.9}, "ground_state": {"method": "r²SCAN", "program": "dft", "energy_above_hull_meV_per_atom": 84, "magnetic_order": "none"}, "notes_on_the_results": {"notes": ["The plasma frequency is 3.55 eV in the ab plane and 3.05 along c, with a root mean square of 3.39. On their own k-mesh, these sums have 0.36 states per eV and atom at the Fermi level.", "The resistivity times λ is 21.0 × 10⁻¹⁶ Ω m² in the ab plane and 24.9 along c, with a harmonic mean of 22.2."]}, "run_times": {"this_property": ["r²SCAN single point with band energies (9 atoms, 324 k-points, bands at 48 k-points): 14 s on 4 vCPUs (AMD EPYC).", "r²SCAN single point with band energies, 2 runs (9 atoms, 324 k-points): 16 s (bands at 126 k-points) and 17 s (bands at 320 k-points) on 16 vCPUs.", "BoltzTraP2, band interpolation and Boltzmann transport, 2 runs (9 atoms, 5 bands): 4 s (48 irreducible k-points) and 6 s (126 irreducible k-points) on 4 vCPUs (AMD EPYC).", "Together these used 10 vCPU-minutes."]}}